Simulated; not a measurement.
{"formula": "Sr2Ir3Ge", "space_group": "R-3m", "property": "Mössbauer parameters", "of": {"nucleus": "193Ir"}, "method": {"name": "r²SCAN", "program": "dft", "known_error": "These runs use's own PAW data, which differ from the ground state's."}, "notes": ["Spin–orbit coupling is left out, which can move the gradients at and beside Ir. In our tests it moved some heavy elements' by next to nothing, and Bi's in Bi₂Se₃ by over half."], "caution": "The crystal's structure or ground state is in some doubt; see the notes after the results.", "values": {"sites": {"Ir": {"isomer_shift_mm_per_s": 0.43, "quadrupole_splitting_mm_per_s": -2.92, "Vzz_1e21_V_per_m2": -18.8, "asymmetry": 0.2, "Vzz_axis": "at 41° to its shortest bond (to Ge)"}}}, "structure": {"cell": {"a": 5.624, "c": 12.522}, "sites": [["Sr", "6c", 0, 0, 0.3756], ["Ir", "9d", 0.5, 0, 0.5], ["Ge", "3a", 0, 0, 0]], "relaxed_in": "r²SCAN", "starting_structure": "a calculated one from the Alexandria database"}, "ground_state": {"method": "r²SCAN", "program": "dft", "energy_above_hull_meV_per_atom": 115, "magnetic_order": "none"}, "notes_on_the_results": {"notes": ["The parameters are for atoms at rest. Velocities are for the γ ray of 73 keV. The splitting has the sign of eQVzz, for the ground level's tabulated quadrupole moment Q of +751 mb (Stone, IAEA, INDC(NDS)-0833, 2021).", "By Löwdin's projections in the DFT code, Ir's d orbitals hold 8.11 electrons, and dxy + dx²−y² − (dxz + dyz)/2 − dz² is +0.29, with z along the axis of Vzz. These counts move charge from anions to cations, so they compare only between sites with like neighbours, and to about 0.03 electron. A positive imbalance makes Vzz more positive, but uneven p orbitals, which aren't counted, often outweigh it.", "The isomer shift is against Ir metal, from the density at the nucleus by a straight line that is fitted to the measured shifts of 7 sites. So few sites make the known error itself unsure, and five of them are complex ions, which we calculated in salts of our own choice.", "The remaining notes are on the crystal's structure and ground state.", "Spin–orbit coupling takes the ground state's density of states at the Fermi level from 0.53 to 0.83 per eV per atom. So large a change may come from a sharp peak, and is then unreliable."]}, "run_times": {"this_property": ["r²SCAN single point with electric field gradients (6 atoms, 16×16×16 k-mesh): 48 s on 4 vCPUs (Intel Xeon).", "r²SCAN single point with electric field gradients on a coarser k-mesh as a check (6 atoms, 12×12×12 k-mesh): 45 s on 4 vCPUs (Intel Xeon).", "r²SCAN single point (6 atoms, 784 k-points): 18 s on 4 vCPUs (Intel Xeon).", "Together these used 7.4 vCPU-minutes."]}}